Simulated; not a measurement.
{"material": "amorphous SiO₂/largely crystalline HfO₂ with an oxide layer of La, at 3.6×10¹⁴ cations/cm²", "family": "thinner and thicker dipole layers between amorphous silica and largely crystalline hafnia", "design": {"dopant": "La", "codopant": null, "share": 50, "cations": 4}, "added_cations_1e14_per_cm2": {"La": 3.63}, "method": "Learned potentials made this structure. NEP89 quenched the two films, and PET-MAD relaxed them, and then, with every mass set to 25 u, melted the middle of the stack at 5000 K, held it at 3200 K for 4.5 ps, cooled it to 1400 K in 9 ps and then to 100 K, and relaxed it. r²SCAN at 500 eV (PAW, Γ point, dipole correction) then relaxed it for up to 12 steps, towards 0.12 eV/Å. Atoms tagged 0 stayed where the potentials put them, and those tagged 2 moved as one body. The undoped stacks' and crystalline oxides' values were calculated beforehand in the DFT code, with the same PAW files. A threshold shift is the vacuum step of a blank, which is the same stack with a layer of HfO₂, less this stack's. The blank's layer has as many cations as this one. What HSE06 adds to the blank is taken from a blank with eight. No cell was tested for whether bonds still join the silica to the hafnia.", "check_against_measurements": "At this dose the method failed its check. With La, Al and Y, mean shifts from the blank were 0.165 V off, where predicting no shift gives 0.166, though the three came out in the measured order. From the stack with no layer, which wasn't the check's zero, they were 0.05 V off. The measured values were interpolated or scaled from other doses, and the other elements and quantities are unchecked at this one. Measured with La alone, in other stacks: −55 mV for each 10¹⁴/cm² (Suarez-Segovia et al., IEEE Electron Device Letters), and −0.35 V from a cap of unknown dose (Sato et al., VLSI Symposium 2008).", "limits": "There is no silicon channel, gate metal or fixed charge, and the layer was put at the interface by hand. The potentials have no explicit long-range electrostatics. PET-MAD's energies favour large dipoles more than r²SCAN's do, so it probably exaggerates differences between layers. The slab's free faces can set its gap. The melt's height is fixed by an assumed volume for each oxide, which the added thickness mostly repeats.", "note": "This is one small glass. Its step scatters from glass to glass by 0.6 to 1.2 V, depending on the layer, so only the mean of many is a prediction. A state's shares are as the DFT code divides it among the atoms, and another division would give other shares.", "zero_of_the_shifts": "The blank only adds HfO₂ to HfO₂, which should shift nothing, yet its vacuum step lies 0.21 ± 0.05 V from that of the stack with no layer, for an unknown cause. So the zero of these shifts is unsure by about that much, and those from the blank were mostly more negative than the measured ones.", "threshold_shift_of_all_cells_V": {"mean": -0.358, "standard_error": 0.069, "cells": 128, "mean_from_the_stack_with_no_layer": -0.145}, "r2SCAN": {"vacuum_step_hafnia_less_silica_eV": -0.717, "slab_gap_eV": 3.541, "highest_filled_state_shares": {"Si": 0.0, "O": 0.95, "Hf": 0.05, "La": 0.0}, "lowest_empty_state_shares": {"Si": 0.0, "O": 0.41, "Hf": 0.59, "La": 0.0}, "threshold_shift_V": -1.452, "largest_force_left_eV_per_angstrom": 0.074, "dopants": {"La": {"effective_coordination_number": 4.74, "oxygen_bond_angstrom": 2.406, "share_of_its_oxygens_on_Si": 0.73, "share_of_its_oxygens_on_Hf": 0.33}}, "Si_O_Si_bridges": 41, "oxygens_on_one_Si": 14, "O_O_bonds": 0}, "structure_from_the_learned_potentials": {"cell_angstrom": [10.5, 10.5, 29.0], "elements": "Si Si O O Si O Si O Si Si O O O O O O Si O O Si O O Si O O O O O Si O O O O Si O O Si Si O O Si O Si Si O O Si Si O O O O O O Si O O O O O O O Si O O Si O Si Si O O Si O O O O O O Hf O Hf O O O Hf O O O O O O O Hf O O Hf O O O Hf O Hf Hf Hf Hf O Hf O Hf Hf O Hf O O O O O Hf O O Hf Hf O O Hf Hf O O O O O O O O O Hf Hf O O O Hf O Hf Hf La O O La O O La O La O", "tags": "0101000011100001110111100100111111100110000111000101011000111001111011102221111221112111112212221111212212212112212121122121211112111222112111121111111111", "positions_angstrom": [[4.026, 0.804, 6.422], [8.005, 3.522, 12.157], [7.85, 9.579, 5.576], [5.998, 7.555, 10.122], [6.425, 9.243, 6.333], [7.815, 1.216, 8.789], [9.622, 6.257, 6.251], [5.628, 2.714, 9.069], [4.886, 7.772, 11.289], [2.495, 2.351, 11.266], [0.256, 5.611, 12.83], [0.784, 2.546, 5.731], [5.471, 4.987, 5.782], [0.204, 5.222, 5.55], [9.85, 6.064, 7.869], [5.06, 9.31, 11.727], [6.868, 2.014, 9.843], [3.897, 10.423, 15.482], [6.724, 6.075, 7.843], [5.524, 6.534, 8.939], [0.012, 4.71, 10.189], [3.643, 3.262, 10.543], [0.217, 4.391, 11.796], [9.876, 7.841, 5.904], [8.093, 5.905, 5.741], [3.314, 7.656, 10.804], [2.8, 4.302, 5.67], [1.184, 4.244, 7.743], [4.284, 7.181, 13.974], [6.228, 0.952, 10.9], [1.59, 6.562, 9.061], [1.896, 1.575, 9.934], [5.501, 0.451, 13.511], [4.59, 3.88, 9.393], [5.208, 5.264, 9.924], [3.598, 0.368, 7.955], [8.024, 10.09, 8.699], [2.726, 7.733, 9.254], [5.374, 3.228, 15.328], [4.524, 2.376, 6.266], [1.084, 0.961, 6.034], [5.212, 10.276, 5.949], [9.383, 9.387, 6.145], [9.043, 9.688, 11.572], [9.637, 3.295, 12.331], [2.571, 1.228, 12.403], [1.238, 4.073, 6.131], [2.177, 0.593, 8.744], [4.113, 4.438, 7.922], [6.656, 10.353, 15.498], [6.049, 7.687, 5.935], [4.105, 7.277, 8.396], [2.629, 0.649, 5.553], [8.311, 9.516, 10.134], [6.179, 10.416, 12.117], [6.734, 9.429, 7.935], [9.28, 9.691, 7.75], [1.032, 0.646, 7.622], [7.701, 3.15, 10.589], [1.578, 3.51, 11.944], [2.154, 9.336, 9.273], [10.432, 10.447, 5.452], [4.257, 4.004, 6.365], [7.632, 9.751, 12.508], [7.708, 5.049, 12.455], [0.112, 9.242, 15.358], [10.138, 0.314, 11.82], [0.467, 5.274, 8.763], [5.256, 9.919, 14.824], [9.82, 8.305, 11.868], [10.487, 7.888, 14.489], [6.55, 6.152, 6.248], [5.547, 9.916, 22.736], [8.013, 8.496, 21.393], [2.997, 10.039, 22.849], [9.102, 1.037, 18.201], [10.109, 6.342, 17.719], [0.26, 1.353, 20.791], [2.763, 10.217, 17.099], [0.02, 10.067, 22.892], [9.849, 1.493, 22.539], [4.851, 6.002, 17.742], [8.186, 6.68, 15.463], [3.59, 8.564, 17.798], [9.616, 4.83, 22.406], [1.066, 8.799, 16.667], [1.324, 1.216, 16.772], [1.756, 3.09, 19.156], [8.498, 2.579, 15.589], [0.306, 4.921, 20.703], [3.108, 6.697, 22.777], [8.037, 4.645, 21.222], [5.481, 1.597, 18.796], [0.612, 3.156, 22.686], [8.482, 6.522, 22.867], [6.768, 10.101, 21.166], [6.998, 6.602, 19.278], [1.282, 10.101, 19.049], [5.443, 5.111, 20.748], [8.259, 2.898, 17.549], [5.576, 1.44, 20.93], [5.218, 7.835, 18.499], [4.252, 8.379, 22.287], [1.942, 3.152, 21.16], [7.808, 10.1, 17.295], [2.765, 8.406, 20.873], [1.653, 10.102, 21.243], [1.632, 6.743, 19.16], [4.304, 1.193, 22.54], [0.52, 1.552, 18.533], [2.796, 7.753, 13.683], [9.674, 8.172, 22.444], [0.422, 6.582, 22.748], [5.403, 8.349, 20.561], [2.842, 4.944, 20.932], [3.786, 0.78, 18.341], [5.829, 1.883, 23.548], [6.749, 1.951, 14.902], [6.61, 10.306, 19.134], [8.699, 3.102, 23.248], [6.978, 6.471, 21.349], [0.933, 4.913, 18.491], [8.088, 1.012, 21.818], [10.135, 3.424, 17.922], [4.371, 5.08, 22.441], [6.0, 4.735, 18.833], [9.239, 9.891, 15.846], [6.659, 8.333, 17.242], [2.466, 3.569, 15.007], [3.528, 3.157, 22.61], [0.212, 8.337, 20.768], [4.669, 3.404, 18.025], [2.145, 5.122, 16.989], [5.6, 6.909, 22.724], [2.782, 1.288, 21.018], [1.735, 6.606, 21.179], [8.147, 6.778, 17.358], [6.993, 2.988, 19.297], [6.06, 4.435, 23.228], [4.031, 5.931, 14.952], [3.945, 4.299, 16.214], [5.065, 6.805, 12.572], [0.413, 8.234, 18.547], [6.889, 2.95, 22.308], [1.006, 2.064, 14.346], [6.712, 1.512, 17.173], [7.536, 4.803, 17.466], [1.513, 9.367, 12.291], [1.014, 10.243, 14.436], [5.278, 8.337, 14.554], [1.453, 6.121, 14.873], [7.267, 2.424, 13.058], [8.433, 6.975, 13.313], [8.995, 8.603, 18.244]]}, "structure_after_r2SCAN": {"cell_angstrom": [10.5, 10.5, 29.0], "elements": "Si Si O O Si O Si O Si Si O O O O O O Si O O Si O O Si O O O O O Si O O O O Si O O Si Si O O Si O Si Si O O Si Si O O O O O O Si O O O O O O O Si O O Si O Si Si O O Si O O O O O O Hf O Hf O O O Hf O O O O O O O Hf O O Hf O O O Hf O Hf Hf Hf Hf O Hf O Hf Hf O Hf O O O O O Hf O O Hf Hf O O Hf Hf O O O O O O O O O Hf Hf O O O Hf O Hf Hf La O O La O O La O La O", "tags": "0101000011100001110111100100111111100110000111000101011000111001111011102221111221112111112212221111212212212112212121122121211112111222112111121111111111", "positions_angstrom": [[4.026, 0.804, 6.422], [8.053, 3.638, 12.106], [7.85, 9.579, 5.576], [6.012, 7.596, 10.118], [6.425, 9.243, 6.333], [7.815, 1.216, 8.789], [9.622, 6.257, 6.251], [5.628, 2.714, 9.069], [4.925, 7.867, 11.292], [2.527, 2.388, 11.244], [0.359, 5.636, 12.906], [0.784, 2.546, 5.731], [5.471, 4.987, 5.782], [0.204, 5.222, 5.55], [9.85, 6.064, 7.869], [5.083, 9.415, 11.704], [6.897, 2.056, 9.837], [4.1, 10.644, 15.595], [6.724, 6.075, 7.843], [5.541, 6.558, 8.951], [0.052, 4.768, 10.219], [3.652, 3.312, 10.526], [0.271, 4.447, 11.825], [9.876, 7.841, 5.904], [8.093, 5.905, 5.741], [3.354, 7.69, 10.816], [2.8, 4.302, 5.67], [1.184, 4.244, 7.743], [4.443, 7.409, 14.024], [6.287, 1.031, 10.932], [1.607, 6.571, 9.056], [1.92, 1.593, 9.927], [5.58, 0.586, 13.52], [4.615, 3.904, 9.386], [5.244, 5.278, 9.923], [3.598, 0.368, 7.955], [8.024, 10.09, 8.699], [2.741, 7.743, 9.267], [5.548, 3.503, 15.42], [4.524, 2.376, 6.266], [1.084, 0.961, 6.034], [5.212, 10.276, 5.949], [9.383, 9.387, 6.145], [9.058, 9.72, 11.55], [9.667, 3.367, 12.308], [2.666, 1.297, 12.402], [1.238, 4.073, 6.131], [2.177, 0.593, 8.744], [4.113, 4.438, 7.922], [6.83, 10.622, 15.535], [6.049, 7.687, 5.935], [4.118, 7.284, 8.403], [2.629, 0.649, 5.553], [8.306, 9.499, 10.128], [6.217, 10.494, 12.138], [6.734, 9.429, 7.935], [9.28, 9.691, 7.75], [1.032, 0.646, 7.622], [7.73, 3.216, 10.553], [1.619, 3.542, 11.948], [2.162, 9.35, 9.279], [10.432, 10.447, 5.452], [4.257, 4.004, 6.365], [7.667, 9.805, 12.505], [7.803, 5.186, 12.352], [0.308, 9.454, 15.41], [10.16, 0.349, 11.731], [0.467, 5.274, 8.763], [5.434, 10.142, 14.882], [9.848, 8.352, 11.887], [10.704, 8.116, 14.5], [6.55, 6.152, 6.248], [5.777, 10.228, 22.818], [8.243, 8.809, 21.476], [3.228, 10.352, 22.931], [9.335, 1.324, 18.219], [10.325, 6.638, 17.802], [0.485, 1.662, 20.867], [2.983, 10.471, 17.228], [0.251, 10.379, 22.974], [10.079, 1.805, 22.622], [5.102, 6.289, 17.826], [8.423, 6.883, 15.54], [3.808, 8.827, 17.927], [9.846, 5.142, 22.489], [1.258, 9.067, 16.735], [1.564, 1.491, 16.842], [1.962, 3.397, 19.241], [8.643, 2.906, 15.612], [0.531, 5.232, 20.785], [3.339, 7.009, 22.859], [8.267, 4.957, 21.305], [5.721, 1.879, 18.867], [0.843, 3.468, 22.768], [8.712, 6.835, 22.949], [6.999, 10.413, 21.248], [7.228, 6.896, 19.36], [1.518, 10.396, 19.117], [5.685, 5.395, 20.837], [8.482, 3.176, 17.588], [5.807, 1.753, 21.013], [5.462, 8.124, 18.587], [4.482, 8.691, 22.37], [2.172, 3.464, 21.242], [8.021, 10.369, 17.348], [2.995, 8.718, 20.956], [1.884, 10.415, 21.325], [1.84, 7.04, 19.245], [4.534, 1.505, 22.622], [0.74, 1.856, 18.594], [2.946, 7.939, 13.728], [9.904, 8.484, 22.526], [0.652, 6.895, 22.83], [5.635, 8.658, 20.646], [3.073, 5.256, 21.015], [4.022, 1.067, 18.42], [6.06, 2.195, 23.63], [6.907, 2.224, 14.962], [6.841, 10.595, 19.212], [8.93, 3.415, 23.33], [7.208, 6.783, 21.432], [1.14, 5.214, 18.577], [8.318, 1.325, 21.9], [10.356, 3.715, 17.968], [4.602, 5.392, 22.524], [6.251, 5.015, 18.927], [9.421, 10.082, 15.899], [6.875, 8.61, 17.297], [2.674, 3.883, 15.087], [3.758, 3.469, 22.693], [0.437, 8.642, 20.849], [4.901, 3.698, 18.132], [2.347, 5.409, 17.069], [5.831, 7.221, 22.806], [3.012, 1.6, 21.101], [1.966, 6.919, 21.261], [8.372, 7.056, 17.425], [7.242, 3.266, 19.357], [6.29, 4.748, 23.31], [4.239, 6.195, 15.052], [4.164, 4.603, 16.34], [5.176, 6.967, 12.618], [0.614, 8.527, 18.63], [7.12, 3.262, 22.391], [1.33, 2.272, 14.429], [6.921, 1.783, 17.227], [7.78, 5.089, 17.565], [1.517, 9.463, 12.338], [1.168, 10.471, 14.472], [5.446, 8.559, 14.596], [1.629, 6.287, 14.914], [7.298, 2.614, 13.078], [8.551, 7.03, 13.356], [9.203, 8.896, 18.333]]}, "run_times": ["melt and quench of 2 cells with the learned potential PET-MAD, 64 runs (154 atoms): 1,943 to 4,357 s each on 4 vCPUs (AMD EPYC, Intel Xeon).", "r²SCAN relaxation, 128 runs (154 atoms): 103 to 865 s each on 16 vCPUs (AMD EPYC, Intel Xeon).", "HSE06 single point, 4 runs (154 atoms): 361 to 417 s each on 16 vCPUs (AMD EPYC)."]}